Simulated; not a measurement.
{"formula": "SrEuAl3O7", "space_group": "Cmm2", "property": "magnetic ordering temperature, exchange couplings and magnons", "method": {"name": "r²SCAN+U (U = 5.4 eV on Eu) linear response, with a classical Monte Carlo", "program": "The DFT code and UppASD 6.0.2", "known_error": "Our tests had too few crystals with such spins to give its error."}, "notes": ["These values belong to the calculated collinear order, which may well not be the real one, and another order would have others.", "The spins are turned slightly, with all the electrons free to relax, and the energy is mapped on E = −Σ J e·e over pairs of unit vectors, so a positive J favours parallel spins.", "The response is on a k-mesh of 54 points, with 252 empty bands and a smearing of 0.05 eV.", "The Curie–Weiss temperature is much rougher than an ordering temperature, and can have the wrong sign where couplings compete.", "With the same couplings, quantum spins S would have mean-field and Curie–Weiss temperatures (S + 1)/S times as large as these classical ones.", "The model leaves out the spins' dipolar energy, which matters where they order at a few kelvin.", "With a U the couplings and magnons may still be too strong. Classical spins order too low, which can hide that in the temperature.", "The remaining notes are on the crystal's structure and ground state.", "r²SCAN puts Eu's filled 4f levels too high, which narrows the gap of a compound of divalent Eu or closes it, and its volume can be 5% too small. It also binds trivalent Eu too weakly, by about 0.6 eV for each Eu atom beyond its usual error, in our test against measurement.", "Beside the open 4f shell of trivalent Ce, Eu or Yb, the gap in r²SCAN usually opens at the 4f levels, and was 4 to 8 times too narrow in our tests on five oxides.", "r²SCAN can choose the wrong magnetic order, or give one to a crystal that really has none."], "caution": "Some of these results are doubtful; see the notes after them.", "structure": {"cell": {"a": 11.01, "b": 11.125, "c": 5.165}, "sites": [["Sr", "4e", 0, 0.1615, 0], ["Eu", "4d", 0.3389, 0, 0.0224], ["Al", "4c", 0.25, 0.25, 0.503], ["Al", "4d", 0.1474, 0, 0.469], ["Al", "4e", 0, 0.3592, 0.5486], ["O", "2a", 0, 0, 0.3524], ["O", "2b", 0, 0.5, 0.7017], ["O", "4d", 0.1576, 0, 0.8033], ["O", "4e", 0, 0.3718, 0.2117], ["O", "8f", 0.1254, 0.2898, 0.6941], ["O", "8f", 0.2175, 0.1229, 0.3091]], "relaxed_in": "r²SCAN", "starting_structure": "a guess, made by putting other elements into another crystal's structure, and relaxing or resizing it with learned potentials"}, "values": {"curie_temperature_K": null}, "ground_state": {"method": "r²SCAN", "program": "dft", "energy_above_hull_meV_per_atom": 15, "magnetic_order": "ferromagnetic", "kind_of_order_is_decided_in_this_method": false}, "notes_on_the_results": {"notes": ["None of the figures below is given as a value, since its Eu has the moment of the trivalent ion, whose real orbital moment cancels its spin, so that the real crystal may lack the model's spins on Eu.", "In this calculation it is an insulator. Its spins are Eu 6.00 μB, with what they induce around them.", "The chief couplings in meV, each with the first atom's number of such neighbours: Eu–Eu +0.09 (1 at 3.55 Å).", "All of one atom's couplings add up to: Eu +0.09 meV. The model fades them out between 7 and 14 Å, and each sum is of the faded ones, though the chief couplings are given whole.", "Cooled in UppASD, the model ends in another collinear order, 0.01 meV per spin below this order. That gain is 22.7% of the cooled state's energy. In that state the Eu–Eu pairs at 5.17 Å that are parallel in this order have a mean cosine of −1.00, and the Eu–Eu pairs at 6.27 Å that are parallel in this order have a mean cosine of −1.00.", "In a classical Monte Carlo (UppASD) the cooled state orders at 0.14 K, against 0.46 K in mean field. That state isn't the collinear order that was calculated. Couplings from small turns may not hold so far from the calculated order, so they suggest only that turning some spins would lower it. The Curie–Weiss temperature is +0.36 K for these classical spins.", "In our tests this response put near neighbours' couplings up to about 4 meV too far in favour of the order that it started from. With couplings as weak as these, that can decide whether the order is stable, and raise its temperature and its magnons' energies and speeds.", "The remaining notes are on the crystal's structure and ground state.", "Its Eu has a moment of about 6 μB, which marks it as trivalent, or nearly so. The real trivalent ion has no moment in its ground state, since its orbital moment, which is left out here, cancels its spin. r²SCAN also puts its one empty majority-spin 4f level at or just above the Fermi level, which closes any real gap or makes it far too narrow.", "The magnetic order is undecided, since the lowest states are too close to rank with confidence."]}, "run_times": {"this_property": ["r²SCAN+U single point (24 atoms, 48 k-points, spin-polarised, light settings): 38 s on 4 vCPUs (Intel Xeon).", "r²SCAN+U single point with exchange couplings (24 atoms, 54 k-points, spin-polarised): 7.5 min on 16 vCPUs (Intel Xeon).", "UppASD, classical Heisenberg Monte Carlo temperature scan with the model's ground state (2 spins and 70 couplings per cell, supercells of some thousands of spins): 38 s on 16 vCPUs (AMD EPYC).", "Together these used 2.2 vCPU-hours."]}}